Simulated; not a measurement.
{"formula": "LaRu3Si7", "space_group": "R-3c", "property": "electric field gradients and quadrupole couplings", "method": {"name": "r²SCAN", "program": "dft", "known_error": "In our tests on 74 crystals, 83 quadrupole couplings of various elements lay typically 10% from the measured ones, and within 25% four times in five, though small ones can be far off."}, "notes": ["The gradients are for atoms at rest. Vzz is the tensor's principal value of largest size. A coupling is the size of eQVzz/h, for the isotope's tabulated quadrupole moment Q (Stone, IAEA, INDC(NDS)-0833, 2021). A site's number counts its element's sites in the structure's order."], "caution": "Some of these results are doubtful; see the notes after them.", "structure": {"cell": {"a": 7.675, "c": 20.108}, "sites": [["La", "6b", 0, 0, 0], ["Ru", "18e", 0.33, 0, 0.25], ["Si", "6a", 0, 0, 0.25], ["Si", "36f", 0.0056, 0.1954, 0.1404]], "relaxed_in": "r²SCAN", "starting_structure": "a calculated one from the Alexandria database"}, "values": {"sites": {"La": {"Vzz_1e21_V_per_m2": 8.3, "asymmetry": 0.0, "Vzz_axis": "along c", "isotope": "139La", "quadrupole_coupling_size_MHz": 41.3, "highest_NQR_line_MHz": 8.85}, "Ru": {"Vzz_1e21_V_per_m2": -2.93, "asymmetry": 0.99, "isotope": "101Ru", "quadrupole_coupling_size_MHz": 32.6, "highest_NQR_line_MHz": 8.65}, "Si1": {"Vzz_1e21_V_per_m2": 2.95, "asymmetry": 0.0}, "Si2": {"Vzz_1e21_V_per_m2": 4.69, "asymmetry": 0.48}}}, "ground_state": {"method": "r²SCAN", "program": "dft", "energy_above_hull_meV_per_atom": 132, "magnetic_order": "none"}, "notes_on_the_results": {"notes": ["At Ru, Si1 and Si2, a coarser mesh of k-points may change the gradient by up to a quarter, or by 0.04 × 10²¹ V/m² where it is small.", "Where the asymmetry is near 1, Vzz's sign and axis say little."]}, "run_times": {"this_property": ["r²SCAN single point with electric field gradients, 2 runs (22 atoms): 15 s (320 k-points) and 24 s (700 k-points) on 16 vCPUs (Intel Xeon)."]}}